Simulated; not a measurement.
{"material": "amorphous Ta₆₀Al₂₄Ge₁₆ oxide", "nominal_atomic_percent": {"Al": 7.55, "Ge": 5.03, "O": 68.55, "Ta": 18.87}, "how_its_cells_were_made": "The learned potential PET-MAD-S 1.6 cooled 6 melts of about 99 atoms (starting temperature 3900 to 4400 K) at 85 to 97 K/ps, with its pressure corrected to DFT's, to 45% of their starting temperature, and then to 300 K in a few ps. VASP, in r²SCAN+rVV10 without spin, then relaxed each glass's atoms and volume at 0 K. Springs kept the hot anions from pairing. So fast a quench leaves more disorder than a real glass has, and the composition may really crystallise or unmix.", "cell": "Number 4 of 6. One cell's values scatter about the glass's.", "atoms_in_the_cell": {"Al": 8, "Ge": 5, "O": 67, "Ta": 18}, "structure": {"method": "A learned potential's quench, last relaxed in r²SCAN+rVV10 by our DFT code.", "cubic_cell_side_angstrom": 10.853, "positions_angstrom": {"Al": [[4.41, 2.14, 0.69], [1.52, 7.72, 6.59], [4.74, 2.02, 4.88], [10.06, 7.86, 7.98], [8.15, 10.4, 9.35], [6.43, 4.19, 1.46], [7.3, 1.36, 2.22], [0.08, 6.09, 5.03]], "Ge": [[5.95, 4.36, 9.08], [10.42, 1.2, 1.07], [0.16, 2.96, 5.69], [2.83, 4.41, 4.89], [8.81, 5.6, 2.43]], "O": [[9.69, 7.99, 1.26], [9.91, 10.37, 4.87], [6.22, 0.04, 2.03], [4.0, 8.02, 8.91], [6.02, 9.74, 5.34], [7.85, 2.84, 6.54], [3.65, 0.9, 1.63], [7.09, 5.31, 8.15], [1.27, 7.02, 2.08], [5.51, 1.46, 6.36], [7.5, 6.75, 2.39], [0.43, 1.22, 2.59], [9.45, 5.48, 0.79], [6.21, 2.7, 8.79], [4.42, 5.06, 8.67], [4.18, 8.78, 3.74], [3.71, 3.73, 0.66], [9.99, 5.88, 3.62], [8.16, 8.32, 5.6], [3.31, 2.84, 5.32], [4.33, 0.43, 4.12], [8.61, 1.29, 9.01], [6.43, 10.71, 8.74], [5.82, 8.44, 1.83], [3.95, 10.56, 7.3], [6.74, 4.75, 10.64], [4.29, 1.46, 9.9], [2.19, 9.91, 4.77], [8.76, 1.49, 1.34], [5.25, 5.25, 2.17], [7.85, 4.11, 2.64], [3.48, 6.67, 2.93], [10.82, 10.59, 0.17], [2.54, 10.15, 9.58], [8.1, 9.45, 3.06], [5.71, 7.32, 7.1], [5.95, 3.16, 4.31], [7.57, 7.3, 10.61], [3.0, 9.08, 1.6], [10.61, 6.95, 6.51], [7.87, 9.95, 0.14], [7.66, 1.21, 4.0], [7.88, 5.19, 5.4], [0.43, 0.91, 8.55], [10.67, 3.19, 7.37], [1.28, 8.11, 10.41], [9.13, 4.13, 9.38], [6.07, 6.86, 4.67], [0.99, 1.51, 5.32], [6.06, 2.49, 1.39], [3.32, 8.2, 6.29], [0.03, 2.45, 10.74], [9.55, 9.44, 8.84], [2.51, 4.37, 3.17], [8.03, 0.14, 6.62], [0.77, 8.86, 7.72], [8.41, 7.17, 7.93], [1.04, 4.54, 5.38], [10.19, 6.75, 9.5], [1.46, 7.2, 4.79], [1.32, 5.18, 0.45], [3.82, 5.52, 5.79], [2.1, 6.46, 7.7], [4.71, 9.7, 10.8], [9.69, 3.12, 4.58], [3.66, 6.64, 0.36], [0.69, 9.37, 2.89]], "Ta": [[3.93, 6.52, 7.5], [3.21, 8.32, 10.59], [2.17, 8.25, 3.29], [7.77, 3.41, 4.75], [0.61, 10.14, 9.28], [8.34, 5.97, 9.59], [4.54, 10.27, 2.28], [2.91, 5.2, 1.49], [7.29, 6.82, 6.3], [4.46, 10.67, 9.18], [0.17, 6.78, 0.51], [10.03, 2.54, 9.05], [5.4, 6.98, 3.0], [7.87, 8.58, 1.36], [6.93, 1.47, 7.47], [0.62, 0.05, 4.09], [4.16, 9.8, 5.59], [7.93, 10.16, 4.86]]}}, "density": {"method": "The volume that VASP's r²SCAN+rVV10 gave after the learned potential's quench.", "known_error": "It was 4% from the measured density (root mean square) in 45 oxide glasses and dense films.", "g_per_cm3": 6.38}, "thermal_conductivity": {"method": "Calculated by the harmonic theory of Allen and Feldman, in r²SCAN+rVV10 without spin, by our plane-wave PAW DFT code. That relaxed the cell's atoms again at its volume, to 0.003 eV/Å, and found its force constants by perturbation theory, at 500 eV and Γ. They were interpolated to 4×4×4 wavevectors, with the long-ranged forces of the Born charges. A mode's diffusivity sums its couplings to the others by the heat flux, and we gave that sum's delta function a Gaussian's standard deviation of 1.2 meV, which is four spacings of the lower half of the modes. The modes have Bose–Einstein statistics, and the structure is frozen at every temperature. Anharmonicity, the long free paths of sound waves, any electrons' heat and a film's interfaces are left out.", "known_error": "It usually reads low, and it failed its check on films. For about 55 bulk oxide glasses at room temperature, it gave a median 0.8 of the measured value, and 0.65 to 1.1 for eight in ten. About a quarter of those were measured as diffusivities, which we multiplied by our own heat capacities. For 19 oxide and nitride films the median was 0.8 too, but that range was 0.5 to 1.6, and it predicted the changes between one laboratory's films no better than assuming none. In–Zn and In–Ga–Zn oxides read 0.45 to 0.75, and no oxide of Hf or Zr could be checked. Other temperatures are nearly unchecked, and the cold values can be much lower still, as Si₃N₄'s was at 100 K.", "cautions": ["Some of these results are doubtful; see the notes after them."], "at_300_k_w_per_m_k": 0.757, "along_x_y_and_z_at_300_k_w_per_m_k": [0.735, 0.755, 0.78], "by_temperature_w_per_m_k": {"100 K": 0.377, "150 K": 0.52, "200 K": 0.623, "250 K": 0.699, "300 K": 0.757, "400 K": 0.833, "500 K": 0.878, "600 K": 0.907}, "notes_on_the_results": {"cautions": ["In this cell, some interpolated modes away from Γ are imaginary, and are left out."]}}, "dielectric_response": {"method": "Perturbation theory in r²SCAN+rVV10 by our DFT code, on a shifted 2×2×2 mesh, with the ions' part from the harmonic modes at Γ. One soft mode can dominate that part in a cell.", "known_error": "These weren't themselves checked against measurements. In 356 oxide cells both constants were a median 2% above those of a method in VASP, whose static constant erred by about 25% against measured oxides. That one was 1.6 to 1.8 times too high for five of nine films with much La or Zr, and only 0.4 to 0.6 of the four highest measured constants, those of Nb₂O₅, SrTa₂O₆, LaLuO₃ and a bismuth borate.", "electronic_dielectric_constant": 3.84, "static_dielectric_constant": 19.6, "mean_born_charges_e": {"Al": 3.17, "Ge": 3.77, "O": -2.28, "Ta": 6.03}}, "run_times": ["r²SCAN+rVV10 relaxation, perturbation theory with a field and Allen–Feldman sums in our DFT code (98 atoms): 499 s on 16 vCPUs (AMD EPYC)."]}